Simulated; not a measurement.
{"formula": "Ca3ZnMnO6", "space_group": "R-3c", "property": "dielectric response", "method": {"name": "r²SCAN+U (U = 1.7 eV on Mn) finite displacements for the vibrations and the Born charges, by forces and Berry phases, and HSE06 perturbation theory for the electronic permittivity, at 0 K, in its magnetic order", "program": "dft", "known_error": "In our tests of this method on magnetic insulators in which HSE06 gave a value, most of them with a U, the electronic permittivity was typically 5% from the measured one (12 crystals, whose mean errors reached 10%), and the static one typically 7% (15, many measured at room temperature, whose mean errors reached 21%)."}, "notes": ["Perturbation theory here doesn't take r²SCAN with spin, so the electronic permittivity is HSE06's, on the same structure.", "The indices and the reflectance, at normal incidence, hold well below the gap and above the vibrations, and the polarisability is by Clausius and Mossotti's relation. A single permittivity is a mean over directions, and the single index and the reflectance follow from the mean electronic permittivity. The principal indices are listed lowest first, and the birefringence is their spread.", "Tensors have x along a and y in the plane of a and b, and a Born tensor is that of the atom at its site's listed position, with a row for each direction of the field.", "The listed frequencies are harmonic, at Γ and transverse, with each degenerate set given once. Stability away from Γ wasn't calculated.", "The remaining notes are on the crystal's structure and ground state.", "In our tests on oxides, the gap in r²SCAN with a U missed measured ones by 0.5 eV on average, and was about as often too wide as too narrow.", "r²SCAN+U can choose the wrong magnetic order, or give one to a crystal that really has none."], "values": {"static_permittivity": 14.9, "electronic_permittivity": 4.16, "ionic_permittivity": 10.8, "refractive_index": 2.04, "principal_refractive_indices": [2.0, 2.0, 2.119], "birefringence": 0.119, "reflectance_below_the_gap": 0.117, "electronic_polarisability_Å3_per_formula_unit": 15.6, "static_permittivity_tensor": [[14.7, 0, 0], [0, 14.7, 0], [0, 0, 15.3]], "electronic_permittivity_tensor": [[4.0, 0, 0], [0, 4.0, 0], [0, 0, 4.49]], "born_charges_e": [{"site": "Ca", "mean": 2.56, "tensor": [[2.58, 0, 0], [0, 2.8, 0.39], [0, 0.29, 2.3]]}, {"site": "Zn", "mean": 2.08, "tensor": [[1.45, 0, 0], [0, 1.45, 0], [0, 0, 3.36]]}, {"site": "Mn", "mean": 3.73, "tensor": [[3.37, 0.03, 0], [-0.03, 3.37, 0], [0, 0, 4.45]]}, {"site": "O", "mean": -2.25, "tensor": [[-1.78, 0.51, -0.23], [0.39, -2.51, 0.53], [-0.31, 0.65, -2.45]]}], "infrared_active_frequencies_cm-1": [139, 165, 173, 195, 198, 241, 263, 269, 290, 305, 380, 418, 436, 446, 508, 521, 577], "permittivity_that_each_adds": [0.31, 0.05, 0.17, 0.01, 0.0, 3.52, 0.12, 1.62, 2.53, 0.13, 0.02, 0.04, 0.4, 0.5, 0.44, 0.51, 0.39], "other_optical_frequencies_cm-1": [116, 173, 178, 193, 196, 204, 220, 225, 233, 233, 253, 294, 297, 297, 313, 400, 424, 440, 503, 528, 537, 573, 574, 658, 667], "highest_polar_longitudinal_frequency_cm-1": 691}, "structure": {"cell": {"a": 9.116, "c": 10.588}, "sites": [["Ca", "18e", 0.3624, 0, 0.25], ["Zn", "6a", 0, 0, 0.25], ["Mn", "6b", 0, 0, 0], ["O", "36f", 0.0248, 0.1787, 0.3924]], "relaxed_in": "r²SCAN+U (U = 1.7 eV on Mn)", "starting_structure": "a calculated one from the Materials Project"}, "ground_state": {"method": "r²SCAN+U", "program": "dft", "energy_above_hull_meV_per_atom": 0, "magnetic_order": "antiferromagnetic"}, "notes_on_the_results": {"notes": ["Of the 10.8 that the ions add to the mean permittivity, 3.52 comes from the vibration at 241 cm⁻¹ (kinetic energy 60% Ca, 27% O and 11% Mn), 2.53 from that at 290 cm⁻¹ (45% O, 30% Zn and 16% Ca) and 1.62 from that at 269 cm⁻¹ (74% Ca and 26% O). The lowest vibration that adds 0.1 or more is at 139 cm⁻¹ (74% Zn and 15% Mn), and adds 0.31. The polar vibrations' mean frequency, weighted by what each adds and taken over inverse squares, is 268 cm⁻¹.", "The lowest optical vibration's kinetic energy is 84% Zn and 10% Ca, and the highest one's 100% O.", "The structure's symmetry forbids piezoelectricity.", "For comparison, the crystal was relaxed again and calculated wholly in PBEsol, with a U of 3.9 eV on Mn. Its volume there is 1.2% smaller. That gives a mean electronic permittivity of 4.87 and a static one of 16.2, with the lowest vibration at 112 cm⁻¹. That relaxation, and any run in PBEsol with phonons or Berry phases, count in this record's times, but not in its values."]}, "run_times": {"this_property": ["r²SCAN+U finite-difference Γ-point phonons with their ground state (22 atoms, 54 k-points, spin-polarised): 10 min on 16 vCPUs (AMD EPYC).", "r²SCAN+U single point with Berry-phase polarisation (22 atoms, 4×4×4 k-mesh, spin-polarised): 77 s on 4 vCPUs (AMD EPYC).", "r²SCAN+U single point with Berry-phase polarisation, 12 runs (22 atoms, 4×4×4 k-mesh, spin-polarised): 69 s to 2.0 min each on 16 vCPUs (AMD EPYC), summing to 16 min.", "HSE06 single point (22 atoms, 3×3×3 k-mesh, spin-polarised): 1.7 min on 16 vCPUs (AMD EPYC).", "HSE06 DFPT permittivity and Born charges with their ground state (22 atoms, 3×3×3 k-mesh, spin-polarised): 9.0 min on 32 vCPUs (AMD EPYC).", "PBEsol+U single point (22 atoms, 54 k-points, spin-polarised): 18 s on 4 vCPUs (AMD EPYC).", "PBEsol+U single point (22 atoms, 160 k-points, spin-polarised): 14 s on 16 vCPUs (AMD EPYC).", "PBEsol+U relaxation (22 atoms, 54 k-points, spin-polarised, 6 steps): 31 s on 16 vCPUs (AMD EPYC).", "PBEsol+U single point with band energies, 3 runs (22 atoms, 160 k-points, spin-polarised): from 14 s (bands at 19 k-points) to 18 s (bands at 47 k-points) on 16 vCPUs (AMD EPYC), summing to 48 s.", "PBEsol+U DFPT Γ-point phonons, permittivity and Born charges with their ground state (22 atoms, 54 k-points, 96-point k-mesh for the field's response in a reduced basis, spin-polarised): 9.2 min on 16 vCPUs (AMD EPYC).", "Together these used 15 vCPU-hours."]}}